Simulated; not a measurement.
{"formula": "Sr2AgAuO4", "space_group": "C2/m", "property": "lattice thermal conductivity", "of": {"temperature_K": 600}, "method": {"name": "the phonons' Boltzmann equation with three-phonon, four-phonon and isotope scattering, and wave-like tunnelling between branches, on forces from r²SCAN", "program": "The DFT code, phono3py 4.13 and FourPhonon 1.3, with our own scripts for the force constants", "known_error": "In our test of r²SCAN near 300 K on 7 crystals with such strongly damped phonons, it was typically a factor of 1.4 from the measured value, and mostly too low."}, "notes": ["The crystal is taken as perfectly ordered, and any mixing of its elements on one kind of site, as in a solid solution, would usually lower the conductivity, and greatly if their masses differ widely.", "The conductivity is a mean over directions, for the perfect lattice as it is at 0 K, whether or not that survives to this temperature.", "The force constants were fitted to the forces in 178 randomly displaced supercells, with Born charges found by perturbation theory with r²SCAN.", "The strongest bonds set the cubic forces' share, which says little of a loosely held atom.", "The carriers' medians are weighted by the heat that each mode carries, and that of the free path needn't be the product of the other two. These medians follow whichever modes still carry the heat, so more scattering can raise them.", "Branches are counted from the lowest at each wavevector.", "The phonons' mesh has 1,666 wavevectors, and a listed mode's share of the heat is that of all its equivalent wavevectors together. The modes nearest Γ also stand for the longer waves that the mesh misses, so their shares, and those of the lowest frequencies, depend on the mesh.", "Tunnelling between branches is in the conductivity, and is left out of the shares of the heat and of the medians.", "Wavevectors q are in the reciprocal axes of the conventional cell.", "The values leave out spin–orbit coupling.", "The remaining notes are on the crystal's structure and ground state.", "r²SCAN puts Cu's and Ag's filled d levels too high, so such a compound's gap is typically 0.8 to 1.5 eV too narrow, and can close."], "caution": "Some of these results are doubtful; see the notes after them.", "structure": {"cell": {"a": 7.261, "b": 9.529, "c": 3.612, "beta": 91.42}, "sites": [["Ag", "2a", 0, 0, 0], ["Sr", "4f", 0.25, 0.25, 0.5], ["Au", "2b", 0, 0.5, 0], ["O", "4g", 0, 0.2855, 0], ["O", "4i", 0.2509, 0, 0.73]], "relaxed_in": "r²SCAN", "starting_structure": "a calculated one, made by putting other elements into a structure from the Materials Project or the Crystallography Open Database and relaxing it with the learned potential PET-OMat"}, "values": {"conductivity_W_per_m_K": 2.9, "conductivity_by_axis_W_per_m_K": {"a": 3.6, "b": 2.7, "c": 2.4}, "isotopically_pure_conductivity_W_per_m_K": 2.9, "conductivity_in_100_nm_grains_W_per_m_K": 2.3, "conductivity_by_axis_within_one_100_nm_grain_W_per_m_K": {"a": 3.0, "b": 2.0, "c": 1.9}, "frequency_below_which_heat_is_carried_in_100_nm_grains_cm-1": {"50%": 68, "90%": 310}, "percent_of_heat_by_the_lowest_three_branches_in_100_nm_grains": 56, "lattice_thermal_diffusivity_mm2_per_s": 1.1, "isochoric_heat_capacity_MJ_per_m3_K": 2.54, "heat_carriers": {"median_free_path_nm": 10, "median_speed_km_per_s": 2.0, "median_lifetime_ps": 5.8, "percent_of_heat_capacity_that_carries_half_the_heat": 2.0}, "frequency_below_which_heat_is_carried_cm-1": {"50%": 54, "90%": 175}, "percent_of_heat_by_frequency_cm-1": {"0 to 50": 46, "50 to 100": 28, "100 to 150": 13, "150 to 200": 4, "200 to 250": 0, "250 to 300": 1, "300 to 350": 2, "350 to 400": 2, "over 400": 4}, "percent_of_heat_by_branch": {"1": 20, "2": 21, "3": 23, "4": 4, "5": 3, "6": 3, "7 to 24": 26}, "modes_that_carry_the_most_heat": [{"branch": 3, "at": "q = (0, 0, 1/17)", "equivalent_wavevectors": 2, "frequency_cm-1": 22, "speed_km_per_s": 3.9, "lifetime_ps": 58, "percent_of_heat": 2.3}, {"branch": 3, "at": "q = (1/7, 1/7, 0)", "equivalent_wavevectors": 4, "frequency_cm-1": 38, "speed_km_per_s": 4.4, "lifetime_ps": 21, "percent_of_heat": 2.1}, {"branch": 3, "at": "q = (1/7, 0, 0)", "equivalent_wavevectors": 2, "frequency_cm-1": 29, "speed_km_per_s": 4.3, "lifetime_ps": 27, "percent_of_heat": 1.7}, {"branch": 2, "at": "q = (0, 1/7, 0)", "equivalent_wavevectors": 2, "frequency_cm-1": 12, "speed_km_per_s": 2.4, "lifetime_ps": 120, "percent_of_heat": 1.7}, {"branch": 3, "at": "q = (0, 1/7, 1/17)", "equivalent_wavevectors": 4, "frequency_cm-1": 30, "speed_km_per_s": 4.1, "lifetime_ps": 22, "percent_of_heat": 1.6}, {"branch": 1, "at": "q = (1/7, 0, 0)", "equivalent_wavevectors": 2, "frequency_cm-1": 15, "speed_km_per_s": 2.3, "lifetime_ps": 77, "percent_of_heat": 1.4}, {"branch": 3, "at": "q = (0, 1/7, 0)", "equivalent_wavevectors": 2, "frequency_cm-1": 24, "speed_km_per_s": 4.7, "lifetime_ps": 25, "percent_of_heat": 1.3}, {"branch": 1, "at": "q = (0, 0, 1/17)", "equivalent_wavevectors": 2, "frequency_cm-1": 10, "speed_km_per_s": 1.9, "lifetime_ps": 110, "percent_of_heat": 1.1}], "heat_capacity_weighted_anharmonic_linewidth_percent_of_frequency": 5.0, "cubic_forces_at_classical_thermal_displacements_percent_of_harmonic": 30, "four_phonon_percent_of_heat_carrying_phonons_scattering": 14, "tunnelling_percent_of_conductivity": 9}, "ground_state": {"method": "r²SCAN", "program": "dft", "energy_above_hull_meV_per_atom": 22, "magnetic_order": "none"}, "notes_on_the_results": {"notes": ["The conductivity would be 18% higher without four-phonon scattering, and 1% lower in the relaxation-time approximation.", "Our own correction for the longest sound waves, which phono3py's mesh samples poorly, gives 8% of the conductivity.", "The grains' walls are taken to scatter every phonon. The conductivity in grains includes 0.26 W/(m K) of tunnelling, which was calculated again with the walls' scattering added to the modes' widths. The values by axis within one grain include tunnelling.", "Tunnelling isn't calculated again for the mean values without four-phonon scattering and with one isotope of each element, but is held at 0.26 W/(m K).", "By the fitted force constants, the lowest optical mode at Γ is 67 cm⁻¹, with 67% of its kinetic energy on Sr and 16% on Ag; and the lowest mode of the waves that double the cell, at q = (1, 0, 1/2), is 45 cm⁻¹, moving the atoms mostly along c, with 67% of its kinetic energy on Ag, 16% on Au and 12% on Sr. A mode can be low because its atoms are heavy, so these shares needn't show which atom is held most loosely.", "At 600 K its phonons are strongly damped. Heat then also shifts their frequencies, which is left out, and can change the value by a third or more.", "A separate calculation of its harmonic spectrum, by frozen waves, found no imaginary mode at its own wavevectors."]}, "run_times": {"this_property": ["Drawing of randomly displaced supercells: 2 s on 4 vCPUs (AMD EPYC).", "r²SCAN single point, 104 runs: from 15 s (24 atoms, 15 k-points) to 35 s (40 atoms, 10 k-points) on 4 vCPUs (AMD EPYC), summing to 40 min.", "r²SCAN single point, 78 runs: from 8 s (40 atoms, 12 k-points) to 23 s (40 atoms, 32 k-points) on 16 vCPUs (AMD EPYC), summing to 15 min.", "r²SCAN DFPT permittivity and Born charges with their ground state (8 atoms, 120 k-points, further k-points of its own for the field's response): 23 s on 16 vCPUs (AMD EPYC).", "phono3py and FourPhonon, phonon Boltzmann transport with three-phonon scattering and randomly sampled four-phonon processes, after a fit of force constants to given forces (8 atoms, 1,666 three-phonon q-points): 7.8 min on 16 vCPUs (Intel Xeon).", "Together these used 9.0 vCPU-hours."]}}